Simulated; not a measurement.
{"formula": "NbNiB3", "space_group": "Cmcm", "property": "optical response and colour of a metal", "method": {"name": "r²SCAN", "program": "dft", "known_error": "In our tests on 21 metals, its reflectance near 633 nm missed the measured one by 4 percentage points in the median, but by 19 to 28 in copper, TiN and AuAl₂, and in an earlier test by 38 in VN."}, "notes": ["The spectrum is that of independent particles, without local fields or spin–orbit coupling. The free electrons' damping isn't calculated, but taken as 0.1 eV. The transitions between bands are smeared by 0.1 eV, and their lifetimes, which would smooth peaks and dips, are left out.", "A reflectance is a flat surface's at normal incidence, and the colour is that of its mirror reflection in daylight. They and ε are means over polarisations. The film is free-standing and has that mean ε, and the sunlight is AM1.5G. The sphere is far smaller than the wavelength, and a value for a range is a mean over photon energy.", "These are the figures of the magnetic order that is given, and can change much with that order. The plasma energy and colour can be far off if the moments are false.", "The lowest plasmon is taken as the first energy at which ε₁ rises through zero with an ε₂ under 2, or under 5 if that zero is sharp. The strongest peak of energy loss can lie far higher. Over 8 eV ε₁ often grazes zero, so the plasmon can be many eV wide, and another zero could have counted. Its energy hasn't been tested against measurement."], "caution": "The crystal's structure or ground state is in some doubt; see the notes after the results.", "structure": {"cell": {"a": 3.225, "b": 17.903, "c": 3.054}, "sites": [["Nb", "4c", 0, 0.0756, 0.25], ["Ni", "4c", 0, 0.7934, 0.25], ["B", "4c", 0, 0.3717, 0.25], ["B", "4c", 0, 0.4749, 0.25], ["B", "4c", 0, 0.6788, 0.25]], "relaxed_in": "r²SCAN", "starting_structure": "a calculated one from the Open Quantum Materials Database"}, "values": {"unscreened_plasma_energy_of_free_electrons_eV": 3.87, "least_unscreened_plasma_energy_over_polarisations_eV": 3.49, "polarisation_of_plasmon_and_onset": "along c", "lowest_plasmon_eV": 23.51, "interband_onset_eV": null, "reflectance_percent": {"450 nm": 51, "550 nm": 56, "633 nm": 54, "650 nm": 53}, "permittivity_at_633_nm": {"ε1": 4.5, "ε2": 24}, "interband_ε2": {"0.5 eV": 66, "0.75 eV": 51, "1 eV": 36, "1.25 eV": 32, "1.5 eV": 31, "2 eV": 25, "3 eV": 15, "5 eV": 9.6}, "colour_CIELAB": {"L*": 79, "a*": -2, "b*": 4, "C*": 4}, "sunlight_absorbed_by_an_opaque_piece_percent": 42, "daylight_through_a_10_nm_film_percent": 19, "width_of_hyperbolic_range_eV": 0.0, "absorption_of_a_small_sphere_in_water_um2_per_um3": {"400 to 700 nm": 13, "700 to 1350 nm": 4.7}, "mean_interband_ε2_from_800_to_2500_nm": 41}, "ground_state": {"method": "r²SCAN", "program": "dft", "energy_above_hull_meV_per_atom": 41, "magnetic_order": "ferromagnetic", "kind_of_order_is_decided_in_this_method": false}, "notes_on_the_results": {"notes": ["The free electrons' plasma energy is 3.87 eV (4.0 along a, 3.5 along b and 4.1 along c). The plasmon is given for light polarised along c, where the crystal conducts best. That polarisation's ε₁ first rises through zero at 0.78 eV, but with an ε₂ of 36 that is too damped to count as a plasmon. The lowest zero that is sharp, or has little loss, is the plasmon at 23.51 eV.", "For light polarised along c, the ε₂ of the transitions between bands is already over 1 at 0.3 eV, the lowest energy that is looked at, so no onset is given. A clear window, in which it stays under 1 just above the plasmon, is looked for only where the plasmon lies under 5 eV.", "At 633 nm, depending on the polarisation, it reflects 58% along a, 54% along b and 49% along c, a contrast of 9 points.", "The absorption of a small sphere of it in water has no strong, clear peak between 0.5 and 5 eV, but rises to 41 μm² per μm³ by 5 eV. The sphere's plasmon needs ε₁ near −3.5 and a small ε₂.", "From 5.57 eV to 7.97 eV, ε₁ is negative for one polarisation and positive for another, and that is the widest of several such stretches. But to count as hyperbolic it has to be larger in size than ε₂ in both, and no such range is 0.05 eV wide. Within that stretch it comes nearest at 7.12 eV, where ε is −2.5 + 7.7i along a, 1.8 + 7.9i along b and 0.41 + 8.0i along c.", "The remaining notes are on the crystal's structure and ground state.", "The magnetic order is undecided, since the lowest states are too close to rank with confidence. DFT often gives a metal weak moments that the real one lacks, so this one's may not be real."]}, "run_times": {"this_property": ["r²SCAN single point with independent-particle optics (10 atoms, 960 k-points, 480-point k-mesh for the optics, 94 bands, k·p interpolation between the k-points, spin-polarised): 50 s on 16 vCPUs (AMD EPYC)."]}}